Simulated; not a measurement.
{"formula": "Mg4Te3S", "space_group": "Pmm2", "property": "electronic permittivity and Born charges", "method": {"name": "HSE06 perturbation theory, with the ions held, on the structure from r²SCAN+rVV10", "program": "dft", "known_error": "In our tests of HSE06 on 19 crystals without moments, the electronic permittivity was typically 2% from the measured one, and at worst 35% too low."}, "notes": ["Those differ slightly, which adds to the error of any difference between the runs, and can by itself fail a check.", "The indices and the reflectance, at normal incidence, hold well below the gap and above the vibrations, and the polarisability is by Clausius and Mossotti's relation. A single permittivity is a mean over directions, and the single index and the reflectance follow from the mean electronic permittivity. The principal indices are listed lowest first, and the birefringence is their spread.", "Tensors have x along a and y in the plane of a and b, and a Born tensor is that of the atom at its site's listed position, with a row for each direction of the field. An element's sites are numbered in the structure's order.", "The structure's stability wasn't tested in HSE06.", "The values leave out spin–orbit coupling.", "The remaining notes are on the crystal's structure and ground state.", "The gap in r²SCAN+rVV10 is typically 20 to 30% too narrow, by our tests."], "caution": "Some of these results are doubtful; see the notes after them.", "structure": {"cell": {"a": 4.413, "b": 8.891, "c": 6.171}, "sites": [["Mg", "1a", 0, 0, 0], ["Mg", "1b", 0, 0.5, 0.0623], ["Mg", "2h", 0.5, 0.2737, 0.4969], ["Te", "1c", 0.5, 0, 0.2703], ["Te", "2g", 0, 0.2645, 0.7666], ["S", "1d", 0.5, 0.5, 0.2635]], "relaxed_in": "r²SCAN+rVV10", "starting_structure": "a calculated one from the Materials Project"}, "values": {"electronic_permittivity": 4.74, "refractive_index": 2.18, "principal_refractive_indices": [2.175, 2.177, 2.179], "birefringence": 0.004, "reflectance_below_the_gap": 0.137, "electronic_polarisability_Å3_per_formula_unit": 32.1, "electronic_permittivity_tensor": [[4.74, 0, 0], [0, 4.75, 0], [0, 0, 4.73]], "born_charges_e": [{"site": "Mg1", "mean": 1.85, "tensor": [[1.87, 0, 0], [0, 1.83, 0], [0, 0, 1.85]]}, {"site": "Mg2", "mean": 2.05, "tensor": [[1.99, 0, 0], [0, 2.08, 0], [0, 0, 2.07]]}, {"site": "Mg3", "mean": 1.93, "tensor": [[1.91, 0, 0], [0, 1.97, 0.02], [0, 0.1, 1.9]]}, {"site": "Te1", "mean": -1.85, "tensor": [[-1.9, 0, 0], [0, -1.9, 0], [0, 0, -1.76]]}, {"site": "Te2", "mean": -1.83, "tensor": [[-1.78, 0, 0], [0, -1.82, -0.06], [0, 0.05, -1.91]]}, {"site": "S", "mean": -2.23, "tensor": [[-2.22, 0, 0], [0, -2.32, 0], [0, 0, -2.15]]}]}, "ground_state": {"method": "r²SCAN+rVV10", "program": "dft", "energy_above_hull_meV_per_atom": 44, "magnetic_order": "none"}, "notes_on_the_results": {"notes": ["The field's k-mesh was a little too coarse. So HSE06's response is corrected by two thirds of the change that r²SCAN shows from that mesh to a converged one, since HSE06's electronic permittivity changed by about that share in our tests. Uncorrected, the mean electronic permittivity is 4.59.", "The remaining notes are on the crystal's structure and ground state.", "Another structure of this formula, one from Alexandria in space group Pmn2_1, lies 15 meV per atom below the crystal."]}, "run_times": {"this_property": ["HSE06 single point (8 atoms, 16 k-points): 13 s on 16 vCPUs (AMD EPYC).", "HSE06 DFPT permittivity and Born charges with their ground state (8 atoms, 16 k-points): 7.2 min on 16 vCPUs (AMD EPYC).", "r²SCAN DFPT permittivity and Born charges with their ground state (8 atoms, 16 k-points): 69 s on 4 vCPUs (AMD EPYC).", "r²SCAN DFPT permittivity and Born charges with their ground state (8 atoms, 72 k-points, further k-points of its own for the field's response): 2.3 min on 4 vCPUs (Intel Xeon Platinum 8488C).", "Together these used 2.2 vCPU-hours."]}}